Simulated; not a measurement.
{"series": "the passivants of one O vacancy (at O158, a vacancy of O) in a stack of amorphous La₂O₃ on amorphous SiO₂, by the passivant", "what_changes": "the passivant", "about": "These values are gathered from the members' own records, and the series may have further members that aren't given here. A pair of members is compared in the methods that have both. The methods disagree on it if two put it in opposite orders, each by more than any stated margin, and it's otherwise too close to tell if one is within that margin. Signs are counted likewise. A percentage is null where the mean size is within the margin. Agreement between methods doesn't show that they're right.", "quantities": [{"quantity": "the binding energy against the free atoms or radicals, in eV, with the Fermi level at mid-gap in amorphous La₂O₃", "methods_and_checks": ["Plane-wave PAW DFT, with waves that fade out about a cutoff of 510 eV and end at 561, the one k-point (¼, ¼, ¼) and 0.01 eV of Gaussian smearing. The meta-GGA r²SCAN and the screened hybrid HSE06 each relaxed all the atoms, at a fixed lattice. The learned potential PET-MAD proposed the forms. Each defect is in its lowest held charge, and a group such as OH is whole unless a note says otherwise. A layer's band edges are calculated apart, in the same functional on a k-mesh, and lined up by the potential at its inner atoms. They are the bulk material's, and lack a thin layer's confinement, though a monolayer's are those of the lone sheet. A crystal's have r²SCAN's shift from spin–orbit coupling, which nothing else has, and a glass's lie in the tails of its bands. Against 10 measured activation energies of H₂'s reaction with dangling bonds and of the H's loss, with zero-point terms, HSE06 was 0.35 eV off on average (16% of their size). That missed our marks, but beat predicting no change between like cases. The others' mean misses were: HISS 0.36 eV (17%), r²SCAN 0.39 eV (18%). At the Si and Ge of a channel, its barriers counted from H₂ in the gas were on average 0.33 eV too low (21%), and its energies to free an H atom 0.48 eV too high (18%). Some of the measured barriers count from H₂ dissolved in the oxide, which could move that first error by 0.1 eV (6%) either way. Those are all in Si, SiGe, SiC or SiO₂, and no other material's, passivant's or step's energy was checked. r²SCAN's anharmonic X–H stretches were on average 2.6% from 12 measured ones, some of them on free surfaces. That failed our check, as it did no better between like cases than predicting no change. Against 10 measured levels of dangling bonds at Si and SiC under SiO₂, HSE06 was 0.58 eV off on average (28% of the gap). That failed our check, as it did no better between like cases than predicting no change. On Si its +1/0 levels were on average 0.31 eV too low (28%), and its 0/−1 levels 0.13 eV too high (12%). On SiC those of a C adatom over a second-layer C, which may not be the measured centre, were 2.01 eV too high (62%). Against 46 measured levels of main-group defects in bulk crystals, placed in the middle of such stacks' channels, HSE06 gave a value for 43, and was 0.13 eV off on average (7% of the gap). That missed our marks, but beat predicting no change between like cases. Against 24 measured levels of transition metals placed likewise, HSE06 was 0.18 eV off on average (13% of the gap). That passed our check. Against 9 measured levels in insulators, which are less surely assigned, HSE06 gave a value for 7, and was 0.54 eV off on average (8% of the insulator's calculated gap), mostly too low. That missed our marks, but beat predicting no change between like cases. Against 36 measured valence offsets at insulators, HSE06 was 0.73 eV off on average (36% of their size), mostly too low. That missed our marks, but beat predicting no change between like cases. HSE06's isotropic hyperfine couplings were a median of 22% from 9 measured ones. That missed our marks, but beat predicting no change between like cases."], "members": [{"member": "F", "note": "At mid-gap HSE06 has the charge +2 when bare, and +1 with the passivant. Bare: In r²SCAN the search found a lower electronic state for charge 0, whose energy is given without a relaxation of its own. Bare: In r²SCAN charge +2 lies 0.28 eV lower, by its relaxation alone, once the defect has moved to a site nearby, which isn't counted here. Bare: In HSE06 these atoms have left their sites in the clean stack, by up to 1.6 Å: in charge 0 and −1, O134. The energies and levels of such a charge include that rearrangement. Bare: In HSE06's charge +1 the stack has rebonded well beyond the defect, and an atom over 5 Å away has moved by over 1 Å. Its energy and levels include that rearrangement. With the passivant: In HSE06's charge +2 and +1 the stack has rebonded well beyond the defect, and an atom over 5 Å away has moved by over 1 Å. Its energy and levels include that rearrangement. ", "HSE06": 6.05, "HISS": 6.05, "r²SCAN": 6.47}, {"member": "H", "note": "At mid-gap HSE06 has the charge +2 when bare, and +3 with the passivant. In HSE06's charge +3 the passivant has left the vacancy's neighbours, and bonds only to O126. That charge's energies and levels are those of the open vacancy with the passivant beside it. In HSE06's charge +2 the passivant has left the vacancy's neighbours, and bonds only to O134. That charge's energies and levels are those of the open vacancy with the passivant beside it. Bare: In r²SCAN the search found a lower electronic state for charge 0, whose energy is given without a relaxation of its own. Bare: In r²SCAN charge +2 lies 0.28 eV lower, by its relaxation alone, once the defect has moved to a site nearby, which isn't counted here. Bare: In HSE06 these atoms have left their sites in the clean stack, by up to 1.6 Å: in charge 0 and −1, O134. The energies and levels of such a charge include that rearrangement. Bare: In HSE06's charge +1 the stack has rebonded well beyond the defect, and an atom over 5 Å away has moved by over 1 Å. Its energy and levels include that rearrangement. With the passivant: In HSE06's charge +1 the stack has rebonded well beyond the defect, and an atom over 5 Å away has moved by over 1 Å. Its energy and levels include that rearrangement.", "HSE06": 3.6, "HISS": 3.85, "r²SCAN": 3.35}], "agreement": {"margin": 0.05, "all methods": {"on_each_member's_sign": {"agree": 2, "disagree": 0}, "on_each_pair's_order": {"agree": 1, "disagree": 0}}, "HISS against HSE06": {"on_each_member's_sign": {"agree": 2, "disagree": 0}, "on_each_pair's_order": {"agree": 1, "disagree": 0}, "mean_difference": 0.125, "mean_absolute_difference_as_percent_of_the_mean_size": 2.6, "mean_absolute_difference_in_changes_between_members_as_percent_of_their_mean_size": 10.2}, "r²SCAN against HSE06": {"on_each_member's_sign": {"agree": 2, "disagree": 0}, "on_each_pair's_order": {"agree": 1, "disagree": 0}, "mean_difference": 0.085, "mean_absolute_difference_as_percent_of_the_mean_size": 6.9, "mean_absolute_difference_in_changes_between_members_as_percent_of_their_mean_size": 27.3}}}, {"quantity": "the energy that passivation takes up, in eV, with atoms exchanged with their elements and the Fermi level at mid-gap in amorphous La₂O₃"}]}